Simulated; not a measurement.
{"formula": "Zr6FeSb2", "space_group": "P-62m", "property": "magnetic ground state among collinear orders", "method": {"name": "r²SCAN", "program": "dft", "known_error": "On metals of V to Ni other than oxides and halides in our tests, it told rightly whether a magnet has a net moment or is an antiferromagnet in 82 of 96, made strong magnets' net moments 14% too large on average, and gave moments to 13 of 22 that have no magnetic order."}, "notes": ["The moments are spins alone, and a site's is that within a sphere whose radius is about 0.4 of its atom's shortest bond.", "A label such as Zr2 counts that element's sites, in the structure's order.", "The values with spin–orbit coupling rest on a further run, with no atom moved and the spins started along c. All the others leave it out.", "r²SCAN can give a metal moments that are too large, or that the real one lacks, and can choose the wrong order."], "caution": "Some of these results are doubtful; see the notes after them.", "structure": {"cell": {"a": 7.773, "c": 3.699}, "sites": [["Zr", "3f", 0.4038, 0, 0], ["Zr", "3g", 0.7606, 0, 0.5], ["Fe", "1a", 0, 0, 0], ["Sb", "2d", "1/3", "2/3", 0.5]], "relaxed_in": "r²SCAN", "starting_structure": "a calculated one from the Materials Project"}, "values": {"magnetic_order": "antiferromagnetic", "kind_of_order_is_decided_in_this_method": true, "net_moment_μB_per_formula_unit": 0.0, "site_moments_μB": {"Zr2": [0.06, -0.06], "Fe": [2.03, -2.03]}, "with_spin_orbit": {"sizes_of_spin_moments_μB": {"Fe": 2.03}}, "without_it_on_the_same_k_points": {"sizes_of_spin_moments_μB": {"Fe": 2.03}}, "list_of_orders": [{"order": "spins opposed in none of the Fe–Fe pairs at 3.70 Å and 1/3 at 7.77 Å", "energy_meV_per_magnetic_atom": -1.8}, {"order": "the ground state's order (spins opposed in none of the Fe–Fe pairs at 3.70 Å and 2/3 at 7.77 Å)", "energy_meV_per_magnetic_atom": -0.8}, {"order": "parallel spins", "energy_meV_per_magnetic_atom": 0}, {"order": "spins opposed in half of the Fe–Fe pairs at 3.70 Å and none at 7.77 Å", "energy_meV_per_magnetic_atom": 41}, {"order": "spins opposed in all of the Fe–Fe pairs at 3.70 Å and 2/3 at 7.77 Å", "energy_meV_per_magnetic_atom": 79}]}, "ground_state": {"method": "r²SCAN", "program": "dft", "energy_above_hull_meV_per_atom": 0}, "notes_on_the_results": {"notes": ["By their coarse meshes of k-points, the list's energies can be several meV off.", "Spins are parallel out to 7.40 Å, and opposed in 2/3 of the Fe–Fe pairs at 7.77 Å and in 2/3 at 8.61 Å. The spins form alternating (100) layers, 6.7 Å apart.", "This is the lowest state found from 12 collinear starts. The list's distances and energies, per Fe, are from rougher runs with fewer k-points, on the structure relaxed from parallel spins. With the full k-points, and relaxed only where that promised a gain, this state lies 5.5 meV per Fe below parallel spins. The order that is lowest in the list ends 1.2 meV per Fe above this one. The list leaves out further states, from +49 up."]}}